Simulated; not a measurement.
{"formula": "MgSn2F6", "space_group": "P2_1/c", "property": "dielectric response", "method": {"name": "r²SCAN perturbation theory, at 0 K", "program": "dft", "known_error": "In our tests against measurements, in r²SCAN, electronic permittivities of main-group and closed-shell compounds were typically 4% too high (65 crystals), and static ones under 20 were 4% off (85, mostly measured at room temperature)."}, "notes": ["The indices and the reflectance, at normal incidence, hold well below the gap and above the vibrations, and the polarisability is by Clausius and Mossotti's relation. A single permittivity is a mean over directions, and the single index and the reflectance follow from the mean electronic permittivity. The principal indices are listed lowest first, and the birefringence is their spread.", "Tensors have x along a and y in the plane of a and b, and a Born tensor is that of the atom at its site's listed position, with a row for each direction of the field. An element's sites are numbered in the structure's order.", "The listed frequencies are harmonic, at Γ and transverse, with each degenerate set given once. Stability away from Γ wasn't calculated.", "The values leave out spin–orbit coupling.", "The remaining notes are on the crystal's structure and ground state.", "The gap of a halide in r²SCAN is typically 25 to 35% too narrow, by our tests."], "values": {"static_permittivity": 5.57, "electronic_permittivity": 2.44, "ionic_permittivity": 3.13, "refractive_index": 1.56, "principal_refractive_indices": [1.549, 1.551, 1.583], "birefringence": 0.035, "reflectance_below_the_gap": 0.048, "electronic_polarisability_Å3_per_formula_unit": 12.9, "static_permittivity_tensor": [[5.32, 0, 0], [0, 6.28, 0], [0, 0, 5.12]], "electronic_permittivity_tensor": [[2.4, 0, 0.02], [0, 2.41, 0], [0.02, 0, 2.5]], "born_charges_e": [{"site": "Mg", "mean": 2.12, "tensor": [[2.32, -0.12, 0.19], [-0.05, 2.01, 0.31], [-0.07, -0.15, 2.03]]}, {"site": "Sn", "mean": 2.47, "tensor": [[2.3, 0.05, 0.02], [0.06, 2.54, -0.05], [0.03, -0.06, 2.57]]}, {"site": "F1", "mean": -1.17, "tensor": [[-0.83, -0.26, 0.01], [-0.23, -1.93, -0.16], [0.03, -0.27, -0.75]]}, {"site": "F2", "mean": -1.16, "tensor": [[-1.45, 0.23, -0.76], [0.16, -0.88, 0.14], [-0.67, 0.13, -1.14]]}, {"site": "F3", "mean": -1.2, "tensor": [[-1.18, 0.07, 0.64], [-0.03, -0.73, 0.06], [0.64, -0.08, -1.7]]}], "infrared_active_frequencies_cm-1": [40, 55, 74, 98, 108, 114, 131, 143, 144, 185, 209, 217, 221, 249, 255, 363, 387, 389, 394, 414, 426, 432, 436, 441, 447, 483, 493], "permittivity_that_each_adds": [0.41, 0.16, 0.13, 0.08, 0.01, 0.23, 0.18, 0.06, 0.0, 0.07, 0.26, 0.06, 0.02, 0.28, 0.02, 0.08, 0.18, 0.03, 0.09, 0.13, 0.0, 0.28, 0.01, 0.28, 0.05, 0.02, 0.02], "other_optical_frequencies_cm-1": [40, 57, 59, 75, 78, 87, 106, 112, 149, 173, 204, 227, 264, 272, 274, 284, 310, 324, 385, 393, 395, 466, 478, 491], "highest_polar_longitudinal_frequency_cm-1": 532}, "structure": {"cell": {"a": 5.533, "b": 7.756, "c": 9.393, "beta": 124.01}, "sites": [["Mg", "2a", 0, 0, 0], ["Sn", "4e", 0.2648, 0.1197, 0.7411], ["F", "4e", 0.1799, 0.1169, 0.2239], ["F", "4e", 0.2978, 0.6848, 0.6088], ["F", "4e", 0.2715, 0.1313, 0.9657]], "relaxed_in": "r²SCAN", "starting_structure": "a calculated one from the Alexandria database"}, "ground_state": {"method": "r²SCAN", "program": "dft", "energy_above_hull_meV_per_atom": 27, "magnetic_order": "none"}, "notes_on_the_results": {"notes": ["Of the 3.13 that the ions add to the mean permittivity, 0.41 comes from the vibration at 40 cm⁻¹ (kinetic energy 67% Sn and 27% F), 0.28 from that at 249 cm⁻¹ (82% F and 16% Mg) and 0.28 from that at 432 cm⁻¹ (49% Mg and 48% F). The polar vibrations' mean frequency, weighted by what each adds and taken over inverse squares, is 90 cm⁻¹.", "The lowest optical vibration's kinetic energy is 66% Sn and 34% F, and the highest one's 65% F and 32% Mg.", "The structure's symmetry forbids piezoelectricity.", "The remaining notes are on the crystal's structure and ground state.", "An estimate puts this formula's other structure higher. It rests on a stored DFT result in the DFT code's r²SCAN+rVV10, shifted by a fit to the scale of the DFT code's r²SCAN. Only the shift depends on a structure that a learned potential relaxed."]}, "run_times": {"this_property": ["r²SCAN DFPT Γ-point phonons, permittivity and Born charges with their ground state (18 atoms, 36 k-points, further k-points of its own for the field's response): 42 s on 16 vCPUs (AMD EPYC)."]}}